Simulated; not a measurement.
{"formula": "LaPt4Zn", "space_group": "F-43m", "property": "plasma frequency and Fermi velocity", "method": {"name": "r²SCAN", "program": "The DFT code and BoltzTraP2 26.3.1", "known_error": "In our tests on 28 metals, its plasma frequencies missed the measured ones by 13% in the median and were mostly too high, most of all in the magnets Fe and FeSn, at 1.7 and 2.6 times the measured."}, "notes": ["BoltzTraP2 interpolated the bands from 72 irreducible k-points. The sums over the Fermi surface are at 300 K, without spin–orbit coupling. The plasma frequency is Drude's, unscreened. All electrons are taken to have one mean free path λ, which isn't calculated. Correlations that make electrons heavier are left out."], "structure": {"cell": {"a": 7.614}, "sites": [["La", "4a", 0, 0, 0], ["Pt", "16e", 0.6241, 0.6241, 0.6241], ["Zn", "4c", 0.25, 0.25, 0.25]], "relaxed_in": "r²SCAN", "starting_structure": "a calculated one from the Alexandria database"}, "values": {"plasma_frequency_eV": 4.0, "rms_fermi_velocity_1e5_m_per_s": 5.65, "resistivity_times_mean_free_path_1e-16_ohm_m2": 18.5}, "ground_state": {"method": "r²SCAN", "program": "dft", "energy_above_hull_meV_per_atom": 81, "magnetic_order": "none"}, "notes_on_the_results": {"notes": ["On their own k-mesh, these sums have 0.35 states per eV and atom at the Fermi level.", "The remaining notes are on the crystal's structure and ground state.", "The crystal lies 81 meV per atom above another structure of this formula, one built by analogy with a form of LaNi₄Al, in space group Cmmm."]}, "run_times": {"this_property": ["r²SCAN single point with band energies, 3 runs (6 atoms, 432 k-points): from 8 s (bands at 35 k-points) to 38 s (bands at 320 k-points) on 4 vCPUs (Intel Xeon), summing to 56 s.", "BoltzTraP2, band interpolation and Boltzmann transport, 2 runs (6 atoms, 6 bands): 6 s (35 irreducible k-points) and 6 s (72 irreducible k-points) on 4 vCPUs (AMD EPYC).", "Together these used 4.5 vCPU-minutes."]}}